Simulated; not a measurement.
{"formula": "AgMnIO6", "space_group": "P312", "property": "relaxed structure and formation energy", "method": {"name": "r²SCAN", "program": "our DFT code", "known_error": "On oxides and halides in our tests, it missed measured formation enthalpies by 0.07 eV per atom and volumes by 1% on average. Its competing phases and elements may have used any of our builds. Put on one zero, their energies agreed within 0.13 meV per atom in nine of ten, but about one magnetic run in fifty ended in another state."}, "notes": ["A learned potential took the relaxation's first steps, and DFT finished it. No distortion of lower symmetry was looked for, except any that an order of spins or orbitals brings, so the crystal may be unstable against one.", "The values with spin–orbit coupling rest on a further run, with no atom moved and the spins started along c. All the others leave it out. In our tests on six compounds, our DFT code and VASP differed by 0.01 eV per atom on average in the coupling's effect on the formation energy.", "The hull is built from a list of measured and predicted phases of these elements, in the same method. Most of those were relaxed by a learned potential and then loosely by DFT, which in a few left the potential's cell as it was.", "In our tests the cohesive energies of 22 transition metals missed by 0.4 eV per atom on average, and a compound carries its elements' errors in proportion.", "Our list of phases has no other structure of this formula, so none was compared.", "Its gap is called direct or indirect in the zone of the magnetic cell, which is twice as large as the crystal's primitive cell and folds its bands.", "r²SCAN can choose the wrong magnetic order, or give one to a crystal that really has none."], "caution": "Some of these results are doubtful; see the notes after them.", "values": {"formation_energy_eV_per_atom": -0.842, "energy_above_hull_meV_per_atom": 8, "cohesive_energy_eV_per_atom": 3.55, "band_gap_eV": 0.82, "gap_is_direct": false, "least_direct_gap_eV": 0.96, "density_g_per_cm3": 5.64, "volume_Å3_per_atom": 12.62, "magnetic_order": "antiferromagnetic", "kind_of_order_is_decided_in_this_method": false, "net_moment_μB_per_formula_unit": 0.0, "formation_energy_with_spin_orbit_eV_per_atom": -0.831, "band_gap_with_spin_orbit_eV": 0.8, "dimensions_of_bonding": 3, "is_polar": false, "nearest_neighbours_Å": {"I–O": 1.9, "Mn–O": 1.91, "Ag–O": 2.43}, "neighbours": {"Ag": "6 O at 2.43 Å [AgO₆ octahedron, angles 84 to 96°]", "Mn": "6 O at 1.91 Å [MnO₆ octahedron, angles 80 to 96°]", "I": "6 O at 1.90 Å [IO₆ octahedron, angles 81 to 96°]", "O": "1 I at 1.90 Å, 1 Mn at 1.91 Å (I–O–Mn 100°) and 1 Ag at 2.43 Å"}, "shortest_distances_of_other_pairs_Å": {"Ag–Mn": 3.89}, "lowest_mixture_of_other_formulas": [{"formula": "AgIO3", "space_group": "Pbca", "share_of_atoms": 0.556, "formation_energy_eV_per_atom": -0.319, "structure_is_from": "the Materials Project"}, {"formula": "MnO2", "space_group": "P4_2/mnm", "share_of_atoms": 0.333, "formation_energy_eV_per_atom": -2.008, "structure_is_from": "the Materials Project"}, {"formula": "O2", "space_group": "C2/m", "share_of_atoms": 0.111, "formation_energy_eV_per_atom": -0.028, "structure_is_from": "the Materials Project"}], "energy_above_that_mixture_meV_per_atom": 8}, "structure": {"cell": {"a": 5.036, "c": 5.172}, "sites": [["Ag", "1a", 0, 0, 0], ["Mn", "1d", "1/3", "2/3", 0.5], ["I", "1f", "2/3", "1/3", 0.5], ["O", "6l", 0.3751, 0.0012, 0.7036]], "relaxed_in": "r²SCAN", "before_relaxation": {"source": "a calculated one, made by putting other elements into a structure from the Materials Project or the Crystallography Open Database and relaxing it with the learned potential PET-OMat", "space_group": "P312", "cell": {"a": 5.127, "c": 5.195}, "sites": [["Ag", "1a", 0, 0, 0], ["Mn", "1d", "1/3", "2/3", 0.5], ["I", "1f", "2/3", "1/3", 0.5], ["O", "6l", 0.3749, 0.004, 0.7057]]}}, "notes_on_the_results": {"notes": ["Through its 6 O, Ag shares corners with 6 Mn and 6 I. Through its 6 O, Mn shares edges with 3 I, and corners with 6 Ag. Through its 6 O, I shares edges with 3 Mn, and corners with 6 Ag.", "The formation energy is relative to fcc Ag, antiferromagnetic δ-Mn (lower in r²SCAN than its usual form), solid I₂ and O₂ molecules.", "The relaxed crystal is itself among the listed phases, one from Alexandria.", "The magnetic order is undecided, since the lowest states are too close to rank with confidence.", "The gap depends on the order: in r²SCAN and on the same k-points, another state, with a net moment of 3.0 μB per formula unit, has a gap that is 0.39 eV narrower.", "Without a U, the gap in r²SCAN of a compound with moments on an open d shell can be several times too narrow."]}, "run_times": {"relaxation_and_ground_state": ["Our DFT code, r²SCAN single point, 13 runs: from 6 s (9 atoms, 5×5×5 k-mesh, light settings) to 49 s (9 atoms, 8×8×8 k-mesh, spin-polarised) on 4 vCPUs, summing to 3.3 min.", "Our DFT code, r²SCAN single point, 8 runs (spin-polarised): from 7 s (18 atoms, 96 k-points, light settings) to 26 s (36 atoms, 48 k-points, light settings) on 16 vCPUs, summing to 2.2 min.", "Our DFT code, r²SCAN relaxation (9 atoms, 6×6×6 k-mesh, spin-polarised, 6 steps): 9 s on 16 vCPUs (AMD EPYC).", "Our DFT code, r²SCAN single point with band energies, 3 runs (18 atoms, spin-polarised): from 9 s (60 k-points, bands at 15 k-points) to 39 s (224 k-points, bands at 207 k-points) on 16 vCPUs (AMD EPYC), summing to 66 s.", "Our DFT code, r²SCAN+SOC single point with band energies (18 atoms, 60 k-points, bands at 15 k-points): 59 s on 16 vCPUs (Intel Xeon).", "Together these used 84 vCPU-minutes."]}}